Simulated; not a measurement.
{"formula": "BaBi2Ta2O9", "space_group": "I4/mmm", "property": "lattice thermal conductivity", "of": {"temperature_K": 300}, "method": {"name": "harmonic phonons by finite displacements in r²SCAN", "program": "Our DFT code for the forces and phonopy 4.13 for the interpolation, with our own scripts for the force constants and sums", "known_error": "In our tests of r²SCAN, 11 of 136 crystals with a measured structure had an imaginary mode, and in 7 crystals whose lowest mode was at 20i to 73i cm⁻¹, VASP's lay within 9 cm⁻¹ of it."}, "notes": ["Wavevectors q are in the reciprocal axes of the conventional cell.", "The vibrations are calculated without spin–orbit coupling, which can shift them with such heavy atoms.", "The remaining notes are on the crystal's structure and ground state.", "A real form can lie above another if it is made at high pressure or temperature. DFT can also misrank two forms, as r²SCAN puts rutile above anatase, and hcp Co above bcc.", "With spin–orbit coupling a gap in r²SCAN is usually too narrow, so it needn't be nearer the real one than the gap without."], "caution": "Some of these results are doubtful; see the notes after them.", "values": {"conductivity_W_per_m_K": null}, "structure": {"cell": {"a": 3.936, "c": 24.772}, "sites": [["Ba", "2a", 0, 0, 0], ["Bi", "4e", 0, 0, 0.2013], ["Ta", "4e", 0, 0, 0.411], ["O", "2b", 0, 0, 0.5], ["O", "4d", 0, 0.5, 0.25], ["O", "4e", 0, 0, 0.3357], ["O", "8g", 0, 0.5, 0.0816]], "relaxed_in": "r²SCAN", "starting_structure": "a calculated one from the Materials Project"}, "ground_state": {"method": "r²SCAN", "program": "our DFT code", "energy_above_hull_meV_per_atom": 17, "magnetic_order": "none"}, "notes_on_the_results": {"notes": ["No conductivity was calculated, since the Boltzmann equation needs every phonon to be real.", "There are imaginary modes at 3 of the 4 wavevectors that were calculated. The lowest calculated mode is 82i cm⁻¹ at q = (1/2, 1/2, 0). It has 57% of its kinetic energy on Bi and 42% on O, and moves the atoms mostly perpendicular to c. O moves furthest. So the crystal would distort at 0 K, unless zero-point motion prevents it. Heat can make such a structure stable, which harmonic phonons can't show.", "The remaining notes are on the crystal's structure and ground state.", "The crystal lies 17 meV per atom above another structure of this formula, one built by analogy with a form of BaBi₂Nb₂O₉, in space group Cmc2_1.", "Without spin–orbit coupling, a wide gap in r²SCAN of an oxide of Bi is typically within about 10% of the measured edge of absorption."]}, "run_times": {"this_property": ["Our DFT code, r²SCAN single point (14 atoms, 200 k-points): 16 s on 4 vCPUs (AMD EPYC).", "Our DFT code, r²SCAN single point, 43 runs: from 14 s (14 atoms, 200 k-points) to 47 s (28 atoms, 100 k-points) on 16 vCPUs (AMD EPYC), summing to 21 min.", "Our DFT code, r²SCAN DFPT permittivity and Born charges with their ground state (14 atoms, 100 k-points, further k-points of its own for the field's response): 14 s on 16 vCPUs (AMD EPYC).", "phonopy, phonon spectrum and thermal properties from given force constants (14 atoms): 8 s on 4 vCPUs (Intel Xeon).", "phonopy, phonon density of states from given force constants (14 atoms): 4 s on 4 vCPUs (Intel Xeon).", "Together these used 5.8 vCPU-hours."]}}